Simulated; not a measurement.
{"formula": "Na", "space_group": "Im-3m", "property": "the elastic constants, and the bulk, shear and Young's moduli", "method": {"name": "small strains, starting from the crystal as relaxed in r²SCAN", "program": "VASP 6.6.1", "run_in": "r²SCAN", "as_run": ["VASP left the PAW compensation charge out of the functional (LNOAUGXC), except in each run's rough start in PBEsol.", "VASP strained the relaxed crystal, in r²SCAN."], "in_general": "The cell is strained slightly along each independent direction, its atoms are relaxed, and the elastic constants are read from the stresses, in the ground state's own method and magnetic order. The moduli are Hill's means for a dense polycrystal at 0 K. They say how a perfect crystal gives at first, and nothing of when it yields or breaks. Our DFT code, VASP or ABINIT gives the forces and stresses, and our own scripts fit the constants to them. Outside our DFT code they also relax the atoms, and they correct VASP's stress for its cutoff."}, "notes": ["VASP strained the relaxed crystal, in r²SCAN."], "caution": "Some of these results are doubtful; see the notes after them.", "values": {"bulk_modulus_in_GPa": 7.7, "shear_modulus_in_GPa": 2.9, "Young's_modulus_in_GPa": 7.7}, "structure": {"cell": {"a": 4.217}, "sites": [["Na", "2a", 0, 0, 0]], "relaxed_in": "r²SCAN", "starting_structure": "a measured one from the Crystallography Open Database"}, "notes_on_the_results": {"notes": ["Elastic constants in GPa (atoms relaxed under strains of about 2%): C₁₁ = 8.8, C₁₂ = 7.2, C₄₄ = 6.4.", "A polycrystal, by Hill's mean: bulk modulus 7.7 GPa, shear modulus 2.9 GPa, Young's modulus 7.7 GPa, Poisson's ratio 0.33. The crystal is so anisotropic that the mean is only a rough guide, since Reuss's and Voigt's bounds put the shear modulus between 1.7 and 4.1 GPa.", "VASP left the PAW compensation charge out of the functional (LNOAUGXC), except in each run's rough start in PBEsol. The crystal was first relaxed again with that setting, which made its volume 0.7% larger. This calculation doesn't test the error that LNOAUGXC itself brings.", "Each strained cell's stress is from a further run on its relaxed atoms, which was restarted until that stress changed by under 0.004 GPa."]}, "run_times": {"this_calculation": ["VASP, r²SCAN single point for the elastic constants, 3 runs (1 atom): from 12 s (5×5×5 k-mesh, light settings) to 16 min (22×22×22 k-mesh, restarted until its stress was steady) on 4 vCPUs (AMD EPYC), summing to 26 min.", "The learned potential PET-OMat, finite-difference Hessian to precondition DFT's relaxation for the elastic constants, 4 runs (1 atom): 1 to 16 s each on 4 vCPUs (AMD EPYC), summing to 29 s.", "VASP, r²SCAN relaxation for the elastic constants, 2 runs (1 atom, 3 steps): 1.8 min (11×11×11 k-mesh) and 3.0 min (15×15×15 k-mesh) on 4 vCPUs (AMD EPYC).", "VASP, r²SCAN relaxation in a fixed cell for the elastic constants, 2 runs (1 atom, 22×22×22 k-mesh, 1 step): 5.5 to 6.4 min each on 4 vCPUs (AMD EPYC).", "Together these used 2.9 vCPU-hours."]}}